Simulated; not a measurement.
{"formula": "C38H32F2N2Si2", "space_group": "P-1", "property": "refractive index and optical absorption", "method": {"name": "r²SCAN+rVV10 by independent particles, moved to HSE06's gap, without excitons, local fields, phonons or spin–orbit coupling", "program": "dft", "known_error": "In our tests on three crystals of molecules or rare-gas atoms the refractive index was 6 to 9% too high, partly because their relaxed cells are denser than the measured ones."}, "notes": ["Local fields, which are strong in a molecule or a molecular ion, would lower the index most along its bonds, and can halve the birefringence.", "The onsets rest on HSE06's gap, which is too narrow in such crystals, and leave out excitons, which lower a real edge and so take back much of that error, or reverse it. In our two tests, that gap lay 0.3 and 0.4 eV above the measured edge of absorption.", "Coordinates of k are in the reciprocal axes of the conventional cell.", "The remaining notes are on the crystal's structure and ground state.", "In a crystal of molecules, the gap in r²SCAN+rVV10 was typically 35 to 45% narrower than by G₀W₀ in our tests."], "structure": {"cell": {"a": 7.775, "b": 8.803, "c": 11.21, "alpha": 94.01, "beta": 105.1, "gamma": 97.41}, "sites": [["N", "2i", 0.0475, 0.0517, 0.0414], ["H", "2i", 0.0215, 0.5798, 0.2323], ["H", "2i", 0.0204, 0.9516, 0.7423], ["H", "2i", 0.1105, 0.841, 0.1768], ["H", "2i", 0.121, 0.7467, 0.4145], ["H", "2i", 0.1452, 0.4554, 0.6128], ["H", "2i", 0.1353, 0.6836, 0.8374], ["H", "2i", 0.2032, 0.9486, 0.5938], ["H", "2i", 0.3044, 0.7258, 0.9813], ["H", "2i", 0.3289, 0.4526, 0.4658], ["H", "2i", 0.351, 0.6355, 0.8499], ["H", "2i", 0.3321, 0.9973, 0.4119], ["H", "2i", 0.381, 0.5245, 0.1157], ["H", "2i", 0.3499, 0.1534, 0.8962], ["H", "2i", 0.3798, 0.3205, 0.7321], ["H", "2i", 0.461, 0.7551, 0.4219], ["H", "2i", 0.4788, 0.9116, 0.9072], ["Si", "2i", 0.3205, 0.2448, 0.2466], ["C", "2i", -0.0003, 0.2382, 0.8853], ["C", "2i", 0.0169, 0.138, 0.3354], ["C", "2i", 0.0404, 0.7471, 0.4803], ["C", "2i", 0.0505, 0.3835, 0.8549], ["C", "2i", 0.0871, 0.8603, 0.5809], ["C", "2i", 0.0882, 0.1953, 1.0006], ["C", "2i", 0.1089, 0.3654, 0.5356], ["C", "2i", 0.1688, 0.2499, 0.3502], ["C", "2i", 0.1913, 0.4869, 0.9359], ["C", "2i", 0.2122, 0.3643, 0.4513], ["C", "2i", 0.2245, 0.2984, 0.0868], ["C", "2i", 0.2478, 0.6417, 0.8997], ["C", "2i", 0.2757, 0.4424, 0.0514], ["C", "2i", 0.4017, 0.9652, 0.344], ["C", "2i", 0.4173, 0.0619, 0.252], ["C", "2i", 0.4202, 0.1201, 0.8291], ["C", "2i", 0.4372, 0.2146, 0.737], ["C", "2i", 0.4733, 0.8281, 0.3495], ["C", "2i", 0.5073, 0.0164, 0.1654], ["F", "2i", 0.4844, 0.3848, 0.3076]], "relaxed_in": "r²SCAN+rVV10", "starting_structure": "a measured one from the Crystallography Open Database"}, "values": {"refractive_index_at_long_wavelengths": 1.85, "electronic_permittivity": 3.41, "refractive_index_at_589_nm": 1.94, "refractive_index_at_589_nm_by_polarisation": {"at 22° from a": 1.73, "at 18° from c": 1.87, "at 25° from b": 2.19}, "birefringence_at_long_wavelengths": 0.317, "birefringence_at_589_nm": 0.452, "abbe_number": 9.2, "onset_of_direct_absorption_at_1_per_μm_eV": 3.18, "onset_above_band_gap_eV": 0.24, "onset_of_direct_absorption_at_10_per_μm_eV": 3.23, "direct_absorption_at_589_nm_per_μm": 0, "efficiency_of_an_ideal_solar_cell_0.5_μm_thick_by_direct_absorption_percent": 2.3}, "ground_state": {"method": "r²SCAN+rVV10", "program": "dft", "energy_above_hull_meV_per_atom": 215, "magnetic_order": "none"}, "notes_on_the_results": {"notes": ["Every transition is moved up by 0.86 eV, which makes the least direct gap 3.09 eV, as in HSE06. The band gap in HSE06 is 2.94 eV, and without phonons nothing is absorbed between the two.", "The transition across r²SCAN+rVV10's least direct gap, at the zone-boundary point k = (0.5, −0.5, 0), is forbidden or nearly so: its Kane energy 2|p|²/m is under 0.01 eV. The first transition at that point whose mean Kane energy is 1 eV or more lies 0.21 eV higher.", "Some polarisation reaches 1 per μm at 3.15 eV, and at 4.21 eV all of them do, a spread of 1.06 eV. The first polarisation lies at 29° from b and the last at 34° from c, 57° apart. In between, the strongest absorption falls back to 1.3 per μm, at 3.78 eV.", "Up to 10 eV, the mean ε₂, smoothed by 0.1 eV, has peaks of 5.2 at 3.3 eV, 1.1 at 4.8 eV and 6.1 at 5.9 eV.", "Sunlight (AM1.5G) offers 2.2 mA/cm² above the band gap of 2.94 eV, of which a film 500 nm thick on a mirror, with no reflection at its front, absorbs 1.0 by direct transitions. With only the radiative loss of a perfect absorber with that gap, a film's efficiency would be 2.3%."]}, "run_times": {"this_property": ["HSE06 single point with band energies (76 atoms, 12 k-points, bands at 7 k-points): 57 s on 32 vCPUs (Intel Xeon).", "r²SCAN+rVV10 single point with independent-particle optics (76 atoms, 24 k-points, 12-point k-mesh for the optics, 287 bands, k·p interpolation between the k-points): 53 s on 16 vCPUs (AMD EPYC).", "r²SCAN+rVV10 single point with independent-particle optics (76 atoms, 24 k-points, 1 k-point for the optics, 98 empty bands): 41 s on 16 vCPUs (AMD EPYC).", "Together these used 55 vCPU-minutes."]}}